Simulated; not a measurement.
{"formula": "K4CdBr6", "space_group": "R-3c", "property": "Seebeck coefficient against doping and temperature", "of": {"carriers": "electrons"}, "method": {"name": "Boltzmann equation at a constant relaxation time, on HSE06's bands with spin–orbit coupling, as our own script fitted them to its levels and r²SCAN's", "program": "The DFT code and BoltzTraP2 26.3.1", "known_error": "In our only tests with gaps over 1 eV in r²SCAN, on three oxides and TiCoSb, whose gaps reach 2.2 eV, it fell short of all 14 measured coefficients, typically by a third. Our checks add no k-points between the lines that a note describes, so a value can occasionally be off by several times what they show, above all where many bands cross near an edge, as in a supercell."}, "notes": ["Each mass is that of one parabolic band with as many electrons and the same conductivity or Seebeck coefficient.", "The values without an axis are for grains of all orientations side by side.", "While one sign of carrier conducts, the coefficient depends on how the relaxation time changes with energy, and not on its length. The second set of values has scattering in proportion to the density of states, which in doped crystals missed measurements by more, nearly always falling short, and sometimes had the wrong sign.", "The highest power factor is sought among the dopings of 10¹⁷ to 10²¹ per cm³ that give the coefficient the carriers' own sign, and leave the Fermi level within 0.5 eV of the gap.", "Doping only moves the Fermi level in the static crystal's bands, which is crude at 10²¹ per cm³. Phonon drag and polarons are left out, and whether the crystal can be so doped or so heated isn't calculated.", "The remaining notes are on the crystal's structure and ground state.", "The gap of a halide in r²SCAN+rVV10 is typically 25 to 35% too narrow, by our tests."], "caution": "Some of these results are doubtful; see the notes after them.", "values": {"net_doping_per_cm3": [1e+18, 1e+19, 1e+20, 1e+21], "seebeck_coefficient_microvolt_per_K": {"300 K": [-382, -194, -59, null], "600 K": [-473, -278, -110, null], "900 K": [-527, -330, -150, null]}, "seebeck_coefficient_with_scattering_by_density_of_states_microvolt_per_K": {"300 K": [-336, -151, -31, null], "600 K": [-421, -227, -65, null], "900 K": [-470, -274, -95, null]}, "seebeck_coefficient_by_axis_microvolt_per_K": {"a": {"300 K": [-382, -194, -59, null], "600 K": [-473, -278, -110, null], "900 K": [-526, -329, -148, null]}, "c": {"300 K": [-383, -194, -60, null], "600 K": [-474, -280, -112, null], "900 K": [-529, -333, -153, null]}}, "conductivity_over_relaxation_time_1e18_per_ohm_m_s": {"300 K": [0.064, 0.63, 5.7, null], "600 K": [0.06, 0.59, 5.4, null], "900 K": [0.055, 0.55, 5.0, null]}, "conductivity_over_relaxation_time_by_axis_1e18_per_ohm_m_s": {"a": {"300 K": [0.063, 0.63, 5.6, null], "600 K": [0.059, 0.58, 5.3, null], "900 K": [0.054, 0.53, 4.9, null]}, "c": {"300 K": [0.066, 0.65, 5.9, null], "600 K": [0.062, 0.61, 5.6, null], "900 K": [0.057, 0.57, 5.2, null]}}, "fermi_level_above_the_conduction_band_bottom_eV": {"300 K": [-0.05, 0.02, 0.17, null], "600 K": [-0.16, -0.03, 0.15, null], "900 K": [-0.29, -0.1, 0.13, null]}, "conductivity_mass_in_electron_masses": {"300 K": [0.44, 0.44, 0.5, null], "600 K": [0.47, 0.47, 0.52, null], "900 K": [0.51, 0.52, 0.57, null]}, "seebeck_mass_in_electron_masses": {"300 K": [0.42, 0.42, 0.43, null], "600 K": [0.43, 0.43, 0.44, null], "900 K": [0.43, 0.43, 0.44, null]}, "highest_power_factor_over_relaxation_time_1e10_W_per_m_K2_s": {"300 K": 2.6, "600 K": 6.8, "900 K": 11}, "doping_at_that_power_factor_per_cm3": {"300 K": 2e+19, "600 K": 6e+19, "900 K": 1e+20}, "seebeck_coefficient_at_that_power_factor_microvolt_per_K": {"300 K": -134, "600 K": -142, "900 K": -152}, "gap_of_these_bands_eV": 4.46}, "structure": {"cell": {"a": 12.6, "c": 15.493}, "sites": [["K", "6a", 0, 0, 0.25], ["K", "18e", 0.3823, 0, 0.25], ["Cd", "6b", 0, 0, 0], ["Br", "36f", 0.0344, 0.1955, 0.396]], "relaxed_in": "r²SCAN+rVV10", "starting_structure": "a calculated one from the Materials Cloud three-dimensional crystals database, as copied in the data set Massive Atomic Diversity"}, "ground_state": {"method": "r²SCAN+rVV10", "program": "dft", "energy_above_hull_meV_per_atom": 0, "magnetic_order": "none"}, "notes_on_the_results": {"notes": ["The bands are r²SCAN's, corrected by a fit to HSE06's own levels at 34 k-points. Near the edges the fit misses a point that is left out of it by about 2 meV, on average.", "The bands have a gap of 4.46 eV, against a gap of 3.89 eV in r²SCAN with spin–orbit coupling.", "Within 0.3 eV of their bottom, the conduction bands have minima at Γ (one valley).", "The sums count the calculated bands' states within 1.2 eV of the band edges, with BoltzTraP2's limit on the Fermi function's argument (fd._FD_XMAX) set to 60. For the second set, our script finds the mean squared velocity at each energy in bins of 0.005 meV, on up to eight randomly shifted k-meshes.", "BoltzTraP2 interpolated the bands from 248 k-points that symmetry leaves distinct, and misses further points near the edges by about 1 meV. The crystal's lattice planes lie up to 8.9 Å apart, so each k-point near a band edge was put on a line of 12 across the zone, at right angles to those planes. As a check, the sums were repeated with lines of half as many, with other random shifts. That changes the given tables of Seebeck coefficients and conductivities by 1% or less, with a coefficient's size taken as at least 86 μV/K and at most 500.", "A null Seebeck coefficient at one doping is where the Fermi level would lie over 0.5 eV beyond the gap, which wasn't calculated."]}, "run_times": {"this_property": ["r²SCAN single point, 2 runs (22 atoms): 16 s (3×3×3 k-mesh) and 21 s (54 k-points) on 4 vCPUs (AMD EPYC).", "r²SCAN single point with band energies (22 atoms, 3×3×3 k-mesh, bands at 28 k-points): 13 s on 16 vCPUs (AMD EPYC).", "r²SCAN single point with band energies (22 atoms, 3×3×3 k-mesh, bands at 9 k-points): 19 s on 4 vCPUs (AMD EPYC).", "r²SCAN+SOC single point with band energies, 5 runs (22 atoms, 3×3×3 k-mesh): from 10 s (bands at 3 k-points) to 49 s (bands at 59 k-points) on 16 vCPUs (AMD EPYC), summing to 1.9 min.", "Gaussian-process model of a hybrid's correction to the bands, 3 runs: 1 to 2 s each on 4 vCPUs (AMD EPYC), summing to 4 s.", "HSE06+SOC single point with band energies, 5 runs (22 atoms, 2×2×2 k-mesh, bands at 6 k-points, light settings): 2.8 to 5.2 min each on 32 vCPUs (Intel Xeon), summing to 20 min.", "r²SCAN+SOC single point with band energies, 3 runs (22 atoms, 3×3×3 k-mesh, bands at 66 k-points): 81 s to 3.0 min each on 16 vCPUs (Intel Xeon), summing to 6.5 min.", "BoltzTraP2, band interpolation and Boltzmann transport, 2 runs (22 atoms, 24 bands): 15 s (248 irreducible k-points) and 15 s (170 irreducible k-points) on 4 vCPUs (AMD EPYC).", "BoltzTraP2, band interpolation and search for valleys (22 atoms, 24 bands, 56 irreducible k-points): 2 s on 4 vCPUs (AMD EPYC).", "Together these used 13 vCPU-hours."]}}